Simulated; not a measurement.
{"formula": "CaIrPtAl2", "space_group": "P4/nmm", "property": "plasma frequency and Fermi velocity", "method": {"name": "r²SCAN", "program": "The DFT code and BoltzTraP2 26.3.1", "known_error": "In our tests on 28 metals, its plasma frequencies missed the measured ones by 13% in the median and were mostly too high, most of all in the magnets Fe and FeSn, at 1.7 and 2.6 times the measured."}, "notes": ["BoltzTraP2 interpolated the bands from 680 irreducible k-points. The sums over the Fermi surface are at 300 K, without spin–orbit coupling. The plasma frequency is Drude's, unscreened. All electrons are taken to have one mean free path λ, which isn't calculated. Correlations that make electrons heavier are left out."], "structure": {"origin_choice": 2, "cell": {"a": 4.284, "c": 10.022}, "sites": [["Ca", "2c", 0.25, 0.25, 0.2316], ["Ir", "2a", 0.75, 0.25, 0], ["Pt", "2c", 0.25, 0.25, 0.6304], ["Al", "2b", 0.75, 0.25, 0.5], ["Al", "2c", 0.25, 0.25, 0.8808]], "relaxed_in": "r²SCAN", "starting_structure": "a calculated one from the Open Quantum Materials Database"}, "values": {"plasma_frequency_eV": 4.62, "rms_fermi_velocity_1e5_m_per_s": 6.45, "resistivity_times_mean_free_path_1e-16_ohm_m2": 15.3, "lowest_plasma_frequency_eV": 3.37, "highest_plasma_frequency_eV": 5.13, "resistivity_times_mean_free_path_along_best_axis_1e-16_ohm_m2": 12.3, "resistivity_times_mean_free_path_along_worst_axis_1e-16_ohm_m2": 29.8}, "ground_state": {"method": "r²SCAN", "program": "dft", "energy_above_hull_meV_per_atom": 35, "magnetic_order": "none"}, "notes_on_the_results": {"notes": ["The plasma frequency is 5.13 eV in the ab plane and 3.37 along c, with a root mean square of 4.62. On their own k-mesh, these sums have 0.36 states per eV and atom at the Fermi level.", "The resistivity times λ is 12.3 × 10⁻¹⁶ Ω m² in the ab plane and 29.8 along c, with a harmonic mean of 15.3."]}, "run_times": {"this_property": ["r²SCAN single point with band energies (10 atoms, 256 k-points, bands at 50 k-points): 24 s on 4 vCPUs (AMD EPYC).", "r²SCAN single point with band energies, 6 runs (10 atoms, 256 k-points): from 9 s (bands at 126 k-points) to 16 s (bands at 680 k-points) on 16 vCPUs (AMD EPYC), summing to 75 s.", "BoltzTraP2, band interpolation and Boltzmann transport, 4 runs (10 atoms, 7 bands): from 5 s (50 irreducible k-points) to 9 s (680 irreducible k-points) on 4 vCPUs (AMD EPYC), summing to 27 s.", "Together these used 23 vCPU-minutes."]}}